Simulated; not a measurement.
{"formula": "Sr6Pd3Zn", "space_group": "P2_1/m", "property": "plasma frequency and Fermi velocity", "method": {"name": "r²SCAN", "program": "The DFT code and BoltzTraP2 26.3.1", "known_error": "In our tests on 28 metals, its plasma frequencies missed the measured ones by 13% in the median and were mostly too high, most of all in the magnets Fe and FeSn, at 1.7 and 2.6 times the measured."}, "notes": ["BoltzTraP2 interpolated the bands from 1702 irreducible k-points. The sums over the Fermi surface are at 300 K, without spin–orbit coupling. The plasma frequency is Drude's, unscreened. All electrons are taken to have one mean free path λ, which isn't calculated. Correlations that make electrons heavier are left out."], "structure": {"cell": {"a": 11.066, "b": 4.379, "c": 15.32, "beta": 110.46}, "sites": [["Sr", "2e", 0.0135, 0.25, 0.1134], ["Sr", "2e", 0.2458, 0.25, 0.819], ["Sr", "2e", 0.3314, 0.25, 0.5908], ["Sr", "2e", 0.3507, 0.25, 0.3313], ["Sr", "2e", 0.6344, 0.25, 0.917], ["Sr", "2e", 0.9392, 0.25, 0.5948], ["Pd", "2e", 0.1735, 0.25, 0.9901], ["Pd", "2e", 0.5879, 0.25, 0.5239], ["Pd", "2e", 0.8272, 0.25, 0.3415], ["Zn", "2e", 0.5852, 0.25, 0.2382]], "relaxed_in": "r²SCAN", "starting_structure": "a calculated one from the Alexandria database"}, "values": {"plasma_frequency_eV": 1.74, "rms_fermi_velocity_1e5_m_per_s": 2.79, "resistivity_times_mean_free_path_1e-16_ohm_m2": 50.0, "lowest_plasma_frequency_eV": 1.49, "highest_plasma_frequency_eV": 1.86, "resistivity_times_mean_free_path_along_best_axis_1e-16_ohm_m2": 43.4, "resistivity_times_mean_free_path_along_worst_axis_1e-16_ohm_m2": 65.4}, "ground_state": {"method": "r²SCAN", "program": "dft", "energy_above_hull_meV_per_atom": 68, "magnetic_order": "none"}, "notes_on_the_results": {"notes": ["The plasma frequency is 1.86 eV along b, 1.85 at 2° from the normal to the bc plane and 1.49 at 2° from c, with a root mean square of 1.74. On their own k-mesh, these sums have 0.52 states per eV and atom at the Fermi level.", "The resistivity times λ is 43.4 × 10⁻¹⁶ Ω m² along b, 46.2 at 3° from the normal to the bc plane and 65.4 at 3° from c, with a harmonic mean of 50.0."]}, "run_times": {"this_property": ["r²SCAN single point with band energies, 11 runs (20 atoms, 72 k-points): from 42 s (bands at 40 k-points) to 3.0 min (bands at 567 k-points) on 16 vCPUs (Intel Xeon), summing to 21 min.", "BoltzTraP2, band interpolation and Boltzmann transport, 5 runs (20 atoms): from 3 s (10 bands, 246 irreducible k-points) to 20 s (10 bands, 1,702 irreducible k-points) on 4 vCPUs (AMD EPYC), summing to 42 s.", "Together these used 5.7 vCPU-hours."]}}